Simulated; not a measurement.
{"material": "amorphous Sn₀.₆Si₀.₄O₂ on GaN", "family": "amorphous insulators on GaN and silicon carbide", "design": {"channel": "GaN", "host": "Sn", "guest": "Si", "share": 0.4, "nitrogen": 0}, "what": "one cell of amorphous Sn₀.₆Si₀.₄O₂", "formula": "Sn22O74Si15", "method": "Quenched from the melt with the learned potential PET-MAD, which also gave the vibrations, and relaxed with its cell in r²SCAN (our DFT code). The gap with vibrations is from one snapshot, so its difference from the gap at rest is noisy. A gap is at Γ. It passes over one filled level for every 20 anions, and up to as many empty ones that are spread over fewer than ten atoms. The optical permittivity is from r²SCAN in VASP.", "check_against_measurements": {"summary": "Barriers for holes were compared with 18 photoemission values from three groups, mostly of simple oxides on GaN. A change of insulator within one group's values was 0.63 eV off, against 1.03 eV for predicting no change, but among the metal oxides alone it was hardly better than predicting no change. Barriers for electrons failed the same check (1.6 eV off, no better than no change), and oxynitrides, the interface's own dipole and the other properties are unchecked.", "properties": {"barrier for holes": {"bar": "missed, with an error in a change of 0.63 eV, where 0.5 was allowed and predicting no change gives 1.03", "least_change_taken_as_resolved": "0.65 eV"}}, "failed": {"barrier for electrons": "an error in a change of 1.63 eV, against a bar of 0.50 and 1.60 for predicting no change"}}, "known_limit": "Against 12 measured cases on GaN and SiC, ten of this method's conduction edges were within about 0.8 eV, as often high as low. MgO's was about 3 eV too low, and that of an oxide of Al and Ti 1.5 eV too high. So a change in the barrier for electrons between insulators was no better than predicting none.", "caveats": ["By our own rule, a cell is partly crystallised if its cations' strongest Bragg peak is over half a perfect crystal's. Glassy ones have 0.15 to 0.4 of it, and some lie between.", "The hybrid's gaps of these glasses can miss those of real films by about 2 eV either way. Silica's is 9.9 eV against a measured 8.9 (Afanas'ev and Stesmans, 2000), and MgO's barriers on GaN are 2.3 eV for holes and 0.1 for electrons, against a measured 1.2 and 2.8 (Supardan and colleagues, 2019)."], "quench_ps": 14.1, "partly_crystallised": false, "density_g_cm3": 3.898, "optical_permittivity_zz": 2.723, "gap_ev": {"r2scan": 2.538, "hse06": 3.661, "dielectric_dependent_pbe0": 5.583, "dielectric_dependent_pbe0_with_vibrations": 5.306}, "cations": {"Si": {"anions_around": 4.0, "median_bond_angstrom": 1.626}, "Sn": {"anions_around": 4.727, "median_bond_angstrom": 1.974}}, "largest_force_left_ev_angstrom": 0.065, "structure_from_learned_potential": {"lattice_angstrom": [[12.262, 0.0, 0.0], [0.0, 12.262, 0.0], [0.0, 0.0, 12.262]], "sites_fractional": [["Si", 0.1476, 0.6897, 0.5416], ["O", 0.7042, 0.7056, 0.7968], ["Sn", 0.8826, 0.8852, 0.9399], ["O", 0.9005, 0.6205, 0.4258], ["O", 0.5697, 0.7087, 0.9614], ["Si", 0.6226, 0.0162, 0.5533], ["Si", 0.3089, 0.081, 0.8357], ["O", 0.6871, 0.6913, 0.3608], ["O", 0.455, 0.5861, 0.4291], ["O", 0.8025, 0.9954, 0.2191], ["O", 0.9354, 0.4135, 0.4238], ["Sn", 0.4021, 0.9815, 0.4267], ["Sn", 0.0613, 0.5126, 0.4046], ["O", 0.2408, 0.6923, 0.4494], ["O", 0.6666, 0.4452, 0.363], ["O", 0.0416, 0.7646, 0.5099], ["O", 0.1917, 0.8092, 0.0152], ["O", 0.7892, 0.4013, 0.8658], ["O", 0.0641, 0.6049, 0.2672], ["Si", 0.3449, 0.2399, 0.3971], ["O", 0.3841, 0.9083, 0.0296], ["O", 0.3819, 0.3473, 0.0444], ["Si", 0.4296, 0.8169, 0.2682], ["Sn", 0.583, 0.6066, 0.7118], ["O", 0.6898, 0.1581, 0.878], ["O", 0.9024, 0.4064, 0.6479], ["O", 0.6168, 0.5624, 0.5583], ["O", 0.0445, 0.4448, 0.8386], ["O", 0.4947, 0.2651, 0.8681], ["O", 0.3814, 0.9404, 0.2734], ["Sn", 0.6433, 0.3338, 0.8408], ["Sn", 0.5454, 0.0939, 0.9214], ["O", 0.825, 0.9329, 0.7945], ["O", 0.5467, 0.1605, 0.0659], ["O", 0.8936, 0.0307, 0.9992], ["Sn", 0.5298, 0.8448, 0.0361], ["Si", 0.6191, 0.2584, 0.1154], ["O", 0.2486, 0.2297, 0.4886], ["Sn", 0.8206, 0.967, 0.373], ["O", 0.816, 0.5112, 0.1884], ["O", 0.9882, 0.2003, 0.1572], ["O", 0.6012, 0.7606, 0.6237], ["Sn", 0.8568, 0.1145, 0.1305], ["Si", 0.9002, 0.3446, 0.5318], ["O", 0.4278, 0.1395, 0.4116], ["O", 0.7059, 0.2504, 0.7023], ["Si", 0.9157, 0.746, 0.4772], ["Sn", 0.7882, 0.4478, 0.0418], ["Sn", 0.0957, 0.6897, 0.9734], ["Sn", 0.1738, 0.439, 0.9329], ["O", 0.4152, 0.3563, 0.3979], ["Si", 0.3745, 0.2974, 0.9252], ["O", 0.849, 0.0748, 0.6103], ["O", 0.7771, 0.3025, 0.5058], ["Sn", 0.9263, 0.3495, 0.7978], ["Sn", 0.2127, 0.0996, 0.576], ["Si", 0.0175, 0.3142, 0.0965], ["O", 0.6152, 0.9544, 0.9604], ["Sn", 0.3948, 0.3574, 0.2044], ["O", 0.9808, 0.2403, 0.5427], ["O", 0.9931, 0.7842, 0.8914], ["O", 0.2574, 0.1268, 0.7251], ["O", 0.4762, 0.8143, 0.3985], ["O", 0.0286, 0.4179, 0.18], ["O", 0.2998, 0.2467, 0.2714], ["O", 0.9197, 0.1905, 0.805], ["O", 0.5809, 0.4768, 0.8019], ["O", 0.3848, 0.5126, 0.2179], ["O", 0.5683, 0.3397, 0.5726], ["O", 0.3438, 0.7929, 0.8585], ["O", 0.6682, 0.9881, 0.6786], ["O", 0.6407, 0.1427, 0.5272], ["O", 0.6504, 0.354, 0.0195], ["Sn", 0.5382, 0.4452, 0.4565], ["O", 0.9119, 0.3458, 0.0202], ["O", 0.6926, 0.9431, 0.4665], ["Sn", 0.7742, 0.5577, 0.3355], ["O", 0.7455, 0.5812, 0.9709], ["O", 0.1645, 0.5447, 0.0668], ["O", 0.2385, 0.9804, 0.8871], ["O", 0.8379, 0.7681, 0.5835], ["O", 0.8886, 0.8267, 0.3776], ["O", 0.5001, 0.9759, 0.5532], ["O", 0.741, 0.2211, 0.1528], ["O", 0.1929, 0.6029, 0.8683], ["O", 0.4237, 0.6205, 0.6945], ["O", 0.0968, 0.5668, 0.5515], ["O", 0.3037, 0.3863, 0.8553], ["O", 0.1921, 0.7321, 0.659], ["Si", 0.2864, 0.8724, 0.9483], ["Sn", 0.571, 0.7022, 0.4687], ["O", 0.3146, 0.1791, 0.9253], ["O", 0.3417, 0.7244, 0.2465], ["O", 0.0623, 0.0534, 0.5892], ["O", 0.5365, 0.8098, 0.1896], ["Si", 0.6721, 0.2616, 0.5728], ["O", 0.9808, 0.6195, 0.0666], ["Sn", 0.295, 0.6769, 0.7633], ["Si", 0.9553, 0.1105, 0.541], ["Sn", 0.7376, 0.835, 0.6867], ["Si", 0.6986, 0.6945, 0.9356], ["O", 0.5518, 0.3154, 0.211], ["O", 0.2102, 0.4679, 0.3646], ["O", 0.1251, 0.3104, 0.0212], ["O", 0.9266, 0.0765, 0.4157], ["Si", 0.0554, 0.5452, 0.1515], ["O", 0.267, 0.9686, 0.5077], ["O", 0.7644, 0.7935, 0.9924], ["Sn", 0.3106, 0.5936, 0.3374], ["Sn", 0.7921, 0.1024, 0.7584], ["O", 0.4355, 0.041, 0.8197]]}, "structure_after_r2scan": {"lattice_angstrom": [[12.475, -0.069, 0.629], [-0.069, 12.011, -0.304], [0.629, -0.304, 12.028]], "sites_fractional": [["Si", 0.1498, 0.6715, 0.523], ["O", 0.6973, 0.6978, 0.794], ["Sn", 0.8706, 0.8846, 0.9302], ["O", 0.873, 0.5924, 0.4401], ["O", 0.5576, 0.6991, 0.9684], ["Si", 0.6376, 0.0225, 0.5481], ["Si", 0.291, 0.0944, 0.8634], ["O", 0.6841, 0.6981, 0.349], ["O", 0.4491, 0.6163, 0.4653], ["O", 0.8151, 0.981, 0.2268], ["O", 0.9872, 0.3839, 0.4034], ["Sn", 0.4085, 0.999, 0.4501], ["Sn", 0.104, 0.4836, 0.3621], ["O", 0.2335, 0.7057, 0.4177], ["O", 0.6601, 0.4368, 0.3503], ["O", 0.0293, 0.7203, 0.5204], ["O", 0.1827, 0.8061, 0.0261], ["O", 0.7899, 0.3984, 0.8633], ["O", 0.058, 0.6033, 0.2702], ["Si", 0.3337, 0.2589, 0.4438], ["O", 0.376, 0.8989, 0.0301], ["O", 0.3789, 0.3731, 0.0634], ["Si", 0.4551, 0.842, 0.27], ["Sn", 0.5787, 0.6033, 0.7102], ["O", 0.6797, 0.163, 0.8631], ["O", 0.9212, 0.41, 0.6331], ["O", 0.6209, 0.5716, 0.5482], ["O", 0.0486, 0.4381, 0.8218], ["O", 0.4927, 0.2719, 0.8758], ["O", 0.3798, 0.9513, 0.2975], ["Sn", 0.6447, 0.3344, 0.8369], ["Sn", 0.5336, 0.0932, 0.8986], ["O", 0.819, 0.9341, 0.7886], ["O", 0.5422, 0.1389, 0.0554], ["O", 0.8774, 0.0344, 0.9918], ["Sn", 0.5252, 0.8529, 0.0223], ["Si", 0.605, 0.2401, 0.1162], ["O", 0.2298, 0.2347, 0.5335], ["Sn", 0.8426, 0.9403, 0.3746], ["O", 0.8164, 0.5094, 0.1823], ["O", 0.9724, 0.2023, 0.1546], ["O", 0.5867, 0.7713, 0.6393], ["Sn", 0.8455, 0.1096, 0.1386], ["Si", 0.9238, 0.3379, 0.5156], ["O", 0.4207, 0.1611, 0.4446], ["O", 0.7148, 0.2593, 0.6855], ["Si", 0.9083, 0.7181, 0.4826], ["Sn", 0.7767, 0.4423, 0.0403], ["Sn", 0.0859, 0.6954, 0.9695], ["Sn", 0.1657, 0.4372, 0.9173], ["O", 0.3858, 0.3805, 0.4728], ["Si", 0.3743, 0.3123, 0.9426], ["O", 0.8541, 0.0529, 0.5922], ["O", 0.8004, 0.3152, 0.4865], ["Sn", 0.9286, 0.3494, 0.7808], ["Sn", 0.2028, 0.099, 0.614], ["Si", 0.0028, 0.3127, 0.086], ["O", 0.5921, 0.94, 0.901], ["Sn", 0.3839, 0.3641, 0.2243], ["O", 0.9834, 0.2229, 0.5365], ["O", 0.9916, 0.7879, 0.8897], ["O", 0.2221, 0.1389, 0.7688], ["O", 0.4938, 0.8353, 0.3988], ["O", 0.02, 0.4198, 0.1732], ["O", 0.2929, 0.2648, 0.3188], ["O", 0.9188, 0.1878, 0.7858], ["O", 0.5911, 0.4801, 0.8047], ["O", 0.4601, 0.4955, 0.2855], ["O", 0.5848, 0.3471, 0.5561], ["O", 0.3213, 0.8092, 0.8394], ["O", 0.6673, 0.001, 0.6781], ["O", 0.6706, 0.1445, 0.5074], ["O", 0.643, 0.3439, 0.0269], ["Sn", 0.5278, 0.4544, 0.4512], ["O", 0.903, 0.3424, 0.0157], ["O", 0.7022, 0.9276, 0.4659], ["Sn", 0.7638, 0.5565, 0.3351], ["O", 0.7381, 0.582, 0.9799], ["O", 0.1508, 0.548, 0.0533], ["O", 0.2274, 0.9933, 0.9258], ["O", 0.8253, 0.7673, 0.5863], ["O", 0.9058, 0.7959, 0.3762], ["O", 0.5132, 0.9955, 0.5588], ["O", 0.7203, 0.2044, 0.1551], ["O", 0.1821, 0.6044, 0.8528], ["O", 0.4216, 0.5998, 0.7138], ["O", 0.1398, 0.5357, 0.5106], ["O", 0.3128, 0.3939, 0.8665], ["O", 0.1952, 0.7142, 0.6391], ["Si", 0.2767, 0.8752, 0.956], ["Sn", 0.576, 0.7231, 0.4754], ["O", 0.311, 0.1942, 0.9556], ["O", 0.3996, 0.7264, 0.2325], ["O", 0.0627, 0.038, 0.592], ["O", 0.5546, 0.8689, 0.1769], ["Si", 0.6891, 0.2729, 0.5536], ["O", 0.972, 0.632, 0.0764], ["Sn", 0.2902, 0.6793, 0.7474], ["Si", 0.9689, 0.0899, 0.5295], ["Sn", 0.7211, 0.8398, 0.6969], ["Si", 0.6866, 0.687, 0.9354], ["O", 0.5249, 0.2861, 0.2193], ["O", 0.2521, 0.4848, 0.2809], ["O", 0.1113, 0.3054, 0.0013], ["O", 0.9601, 0.0436, 0.4017], ["Si", 0.0422, 0.5514, 0.1475], ["O", 0.2844, 0.9699, 0.5556], ["O", 0.7427, 0.8003, 0.9843], ["Sn", 0.3497, 0.6132, 0.3386], ["Sn", 0.792, 0.1038, 0.743], ["O", 0.4121, 0.054, 0.8144]]}, "run_times": ["r²SCAN and HSE06 on the channel's crystal in our DFT code (4 atoms): 11 s on 16 vCPUs (Intel Xeon).", "melt, quench and vibrations of the glass with PET-MAD, 6 runs (111 atoms): 2,092 to 2,720 s each on 4 vCPUs (AMD EPYC).", "r²SCAN relaxation of the glass in our DFT code, 6 runs (111 atoms): 182 to 500 s each on 16 vCPUs (AMD EPYC, Intel Xeon).", "levels of the glass in our DFT code, once with HSE06 and twice with dielectric-dependent PBE0, 6 runs (111 atoms): 338 to 710 s each on 16 vCPUs (AMD EPYC, Intel Xeon).", "melt and quench of the insulator on the channel with PET-MAD, 10 runs (297 atoms): 666 to 2,923 s each on 16 vCPUs (AMD EPYC, Intel Xeon).", "r²SCAN relaxation of the stack in our DFT code, 10 runs (387 atoms): 395 to 970 s each on 16 vCPUs (AMD EPYC, Intel Xeon)."]}